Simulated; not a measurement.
{"formula": "Zr2Rh5Pt", "space_group": "Pbam", "property": "relaxed structure and formation energy", "method": {"name": "r²SCAN", "program": "dft", "known_error": "On alloys and other crystals with few anions or none in our tests, it missed measured formation enthalpies by 0.05 eV per atom and volumes by 1.5% on average. Its competing phases and elements may have used any of our builds. Put on one zero, their energies agreed within 0.13 meV per atom in nine of ten, but about one magnetic run in fifty ended in another state."}, "notes": ["A learned potential took the relaxation's first steps, and DFT finished it. No distortion of lower symmetry was looked for, except any that an order of spins or orbitals brings, so the crystal may be unstable against one.", "The values with spin–orbit coupling rest on a further run, with no atom moved. All the others leave it out.", "The hull is built from a list of measured and predicted phases of these elements, in the same method. Most of those were relaxed by a learned potential and then loosely by DFT, which in a few left the potential's cell as it was.", "In our tests the cohesive energies of 22 transition metals missed by 0.4 eV per atom on average, and a compound carries its elements' errors in proportion.", "The states at the Fermi level are averaged over about 0.1 eV.", "A label such as Rh1 counts that element's sites, in the structure's order.", "The formation energy is relative to ω-Zr (lower in r²SCAN than its usual form), fcc Rh and fcc Pt.", "Our list of phases has no other structure of this formula, so none was compared."], "values": {"formation_energy_eV_per_atom": -0.828, "energy_above_hull_meV_per_atom": 0, "cohesive_energy_eV_per_atom": 6.36, "band_gap_eV": 0.0, "states_at_fermi_level_per_eV_per_atom": 0.64, "unenhanced_sommerfeld_coefficient_mJ_per_K2_per_mol_of_atoms": 1.52, "density_g_per_cm3": 12.09, "volume_Å3_per_atom": 15.32, "magnetic_order": "none", "formation_energy_with_spin_orbit_eV_per_atom": -0.824, "band_gap_with_spin_orbit_eV": 0.0, "states_at_fermi_level_with_spin_orbit_per_eV_per_atom": 0.63, "dimensions_of_bonding": 3, "is_polar": false, "nearest_neighbours_Å": {"Zr–Rh": 2.75, "Rh–Pt": 2.78, "Rh–Rh": 2.78}, "neighbours": {"Zr": "10 Rh at 2.75 to 2.82 Å and 2 Pt at 2.83 Å [cuboctahedron]", "Rh1": "6 Rh (2 at 2.78 and 4 at 2.80 Å), 2 Pt at 2.78 Å and 4 Zr at 2.79 Å [cuboctahedron]", "Rh2": "4 Zr at 2.75 to 2.82 Å, 6 Rh (2 at 2.78 and 4 at 2.80 Å) and 2 Pt at 2.79 Å [cuboctahedron]", "Rh3": "4 Zr (2 at 2.77 and 2 at 2.79 Å), 7 Rh (5 at 2.78 and 2 at 2.80 Å) and 1 Pt at 2.79 Å [cuboctahedron]", "Pt": "8 Rh (2 at 2.78 and 6 at 2.79 Å) and 4 Zr at 2.83 Å [cuboctahedron]"}, "shortest_distances_of_other_pairs_Å": {"Zr–Zr": 3.89, "Pt–Pt": 3.96}, "lowest_mixture_of_other_formulas": [{"formula": "ZrRh3", "space_group": "Pm-3m", "share_of_atoms": 0.5, "formation_energy_eV_per_atom": -0.74, "structure_is_from": "the Materials Project"}, {"formula": "ZrRh2Pt", "space_group": "P4/mmm", "share_of_atoms": 0.5, "formation_energy_eV_per_atom": -0.912, "structure_is_from": "Alexandria"}], "energy_above_that_mixture_meV_per_atom": -2}, "structure": {"cell": {"a": 5.562, "b": 11.133, "c": 3.959}, "sites": [["Zr", "4g", 0.2428, 0.1275, 0], ["Rh", "2b", 0, 0, 0.5], ["Rh", "4g", 0.2475, 0.3747, 0], ["Rh", "4h", 0.0044, 0.7505, 0.5], ["Pt", "2d", 0, 0.5, 0.5]], "relaxed_in": "r²SCAN", "before_relaxation": {"source": "a guess, made by putting other elements into another crystal's structure, and relaxing or resizing it with learned potentials", "space_group": "Pbam", "cell": {"a": 5.569, "b": 11.141, "c": 3.957}, "sites": [["Zr", "4g", 0.2441, 0.127, 0], ["Rh", "2b", 0, 0, 0.5], ["Rh", "4g", 0.2484, 0.3743, 0], ["Rh", "4h", 0.0046, 0.7504, 0.5], ["Pt", "2d", 0, 0.5, 0.5]]}}, "notes_on_the_results": {"notes": ["The relaxed crystal is itself among the listed phases, one built by analogy with a form of Zr₂Rh₅Ge.", "No lower state came from starting with parallel or opposed spins. The first, coarse run had moments, which died in the relaxation."]}, "run_times": {"relaxation_and_ground_state": ["The learned potential PET-MAD, first guess at the structure, which DFT may not use (16 atoms): 17 s on 4 vCPUs (AMD EPYC).", "r²SCAN single point, 2 runs (16 atoms): 19 s (140 k-points, light settings) and 56 s (32 k-points, spin-polarised) on 4 vCPUs (Intel Xeon).", "r²SCAN single point, 11 runs (16 atoms): from 6 s to 33 s (both of those: 140 k-points, spin-polarised, light settings) on 16 vCPUs, summing to 2.5 min.", "r²SCAN relaxation, 2 runs (16 atoms, 180 k-points, spin-polarised, 5 steps): 39 to 43 s each on 16 vCPUs (Intel Xeon).", "r²SCAN single point with band energies (16 atoms, 180 k-points, bands at 179 k-points): 12 s on 16 vCPUs (AMD EPYC).", "r²SCAN single point with density of states (16 atoms, 108 k-points, 864-point k-mesh for the density of states): 26 s on 16 vCPUs (Intel Xeon).", "r²SCAN+SOC single point with density of states (16 atoms, 108 k-points, 864-point k-mesh for the density of states): 43 s on 16 vCPUs (AMD EPYC).", "Together these used 90 vCPU-minutes."]}}